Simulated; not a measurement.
{"formula": "KSnP", "space_group": "R3m", "property": "relaxed structure and formation energy", "method": {"name": "r²SCAN+rVV10", "program": "dft"}, "notes": ["A learned potential took the relaxation's first steps, and DFT finished it. No distortion of lower symmetry was looked for, except any that an order of spins or orbitals brings, so the crystal may be unstable against one.", "The values with spin–orbit coupling rest on a further run, with no atom moved. All the others leave it out.", "The hull is built from a list of measured and predicted phases of these elements, in the same method. Most of those were relaxed by a learned potential and then loosely by DFT, which in a few left the potential's cell as it was.", "The formation energy is relative to bcc K, grey Sn and black P (measured enthalpies usually start from red P or else from white P, which lies higher).", "The gap in r²SCAN+rVV10 is typically 20 to 30% too narrow, by our tests."], "values": {"formation_energy_eV_per_atom": -0.458, "energy_above_hull_meV_per_atom": 8, "cohesive_energy_eV_per_atom": 3.1, "band_gap_eV": 1.14, "gap_is_direct": false, "least_direct_gap_eV": 1.3, "density_g_per_cm3": 3.59, "volume_Å3_per_atom": 29.12, "magnetic_order": "none", "formation_energy_with_spin_orbit_eV_per_atom": -0.456, "band_gap_with_spin_orbit_eV": 1.11, "least_direct_gap_with_spin_orbit_eV": 1.3, "dimensions_of_bonding": 3, "is_polar": true, "nearest_neighbours_Å": {"Sn–P": 2.62, "K–P": 3.2}, "neighbours": {"K": "3 P at 3.20 Å [KP₃, with angles of 77°]", "Sn": "3 P at 2.62 Å [SnP₃ trigonal pyramid]", "P": "3 Sn at 2.62 Å and 3 K at 3.20 Å [PSn₃K₃ octahedron, angles 77 to 99°]"}, "shortest_distances_of_other_pairs_Å": {"K–Sn": 3.68, "K–K": 3.98, "Sn–Sn": 3.98}, "lowest_mixture_of_other_formulas": [{"formula": "K6Sn3P5", "space_group": "Pmmn", "share_of_atoms": 0.586, "formation_energy_eV_per_atom": -0.514, "structure_is_by_analogy": true}, {"formula": "KSn2P2", "space_group": "R-3m", "share_of_atoms": 0.31, "formation_energy_eV_per_atom": -0.333, "structure_is_from": "Alexandria"}, {"formula": "K6Sn25", "space_group": "P4_332", "share_of_atoms": 0.104, "formation_energy_eV_per_atom": -0.175, "structure_is_from": "the Materials Project"}], "energy_above_that_mixture_meV_per_atom": -35}, "structure": {"cell": {"a": 3.978, "c": 19.126}, "sites": [["K", "3a", 0, 0, 0], ["Sn", "3a", 0, 0, 0.4835], ["P", "3a", 0, 0, 0.2165]], "relaxed_in": "r²SCAN+rVV10", "before_relaxation": {"source": "a calculated one from the Alexandria database", "space_group": "R3m", "cell": {"a": 4.021, "c": 19.403}, "sites": [["K", "3a", 0, 0, 0], ["Sn", "3a", 0, 0, 0.4845], ["P", "3a", 0, 0, 0.2174]]}}, "notes_on_the_results": {"notes": ["Through its 3 P, Sn shares corners with 6 Sn (Sn–P–Sn 99°). That count leaves out K.", "The strongest bonds, judged by their lengths, form a three-dimensional network only if contacts that aren't among the listed neighbours are counted too, of which the shortest is K–Sn at 3.68 Å.", "The crystal lies 8 meV per atom above another structure of this formula, one built by analogy with a form of KSnAs, in space group P6_3mc. That structure has a formation energy of −0.466 eV per atom and 29.1 Å³ per atom, and is listed with 6 atoms in its primitive cell. On its own mesh of k-points, that structure's gap is 1.2 eV in r²SCAN+rVV10.", "No moments survive from a start with parallel spins.", "The band gap is indirect, from a point near k = (0.01, 0.04, 1.5) to a point near k = (0, 0.36, 0.34). The least direct gap lies at the zone-boundary point k = (0, 0, 1.5). Here k is in the reciprocal axes of the conventional cell."], "on_the_method": {"known_error": "On compounds with a large volume per atom in our tests, it missed measured formation enthalpies by 0.06 eV per atom and volumes by 1.7% on average. Its competing phases and elements may have used any of our builds. Put on one zero, their energies agreed within 0.13 meV per atom in nine of ten, but about one magnetic run in fifty ended in another state."}}, "run_times": {"relaxation_and_ground_state": ["The learned potential PET-MAD, first guess at the structure, which DFT may not use (3 atoms): 15 s on 4 vCPUs (AMD EPYC).", "r²SCAN+rVV10 single point, 3 runs (3 atoms): from 7 s (108 k-points, spin-polarised) to 11 s (64 k-points) on 4 vCPUs (Intel Xeon), summing to 26 s.", "r²SCAN+rVV10 relaxation (3 atoms, 108 k-points, 6 steps): 9 s on 4 vCPUs (Intel Xeon).", "r²SCAN+rVV10 single point with band energies, 3 runs (3 atoms, 108 k-points): from 5 s (bands at 22 k-points) to 9 s (bands at 90 k-points) on 4 vCPUs (Intel Xeon), summing to 21 s.", "r²SCAN+rVV10+SOC single point with band energies (3 atoms, 64 k-points, bands at 10 k-points): 7 s on 4 vCPUs (Intel Xeon).", "Together these used 5.2 vCPU-minutes."]}}